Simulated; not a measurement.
{"formula": "SrAgScTe2Se", "space_group": "Cmcm", "property": "electric field gradients and quadrupole couplings", "method": {"name": "r²SCAN+rVV10", "program": "dft", "known_error": "In our tests on 74 crystals, 83 quadrupole couplings of various elements lay typically 10% from the measured ones, and within 25% four times in five, though small ones can be far off."}, "notes": ["The gradients are for atoms at rest. Vzz is the tensor's principal value of largest size. A coupling is the size of eQVzz/h, for the isotope's tabulated quadrupole moment Q (Stone, IAEA, INDC(NDS)-0833, 2021).", "Spin–orbit coupling is left out, which can move the gradients at and beside Te. In our tests it moved some heavy elements' by next to nothing, and Bi's in Bi₂Se₃ by over half.", "The remaining notes are on the crystal's structure and ground state.", "r²SCAN+rVV10 puts Cu's and Ag's filled d levels too high, so such a compound's gap is typically 0.6 to 1.1 eV too narrow, and can close.", "With spin–orbit coupling a gap in r²SCAN+rVV10 is usually too narrow, so it needn't be nearer the real one than the gap without."], "caution": "Some of these results are doubtful; see the notes after them.", "structure": {"cell": {"a": 4.272, "b": 14.241, "c": 10.626}, "sites": [["Ag", "4c", 0, 0.4746, 0.25], ["Sr", "4c", 0, 0.7423, 0.25], ["Sc", "4a", 0, 0, 0], ["Te", "8f", 0, 0.3587, 0.046], ["Se", "4c", 0, 0.08, 0.25]], "relaxed_in": "r²SCAN+rVV10", "starting_structure": "a calculated one from the Open Quantum Materials Database"}, "values": {"sites": {"Ag": {"Vzz_1e21_V_per_m2": 0.024, "asymmetry": 0.77}, "Sr": {"Vzz_1e21_V_per_m2": -0.67, "asymmetry": 0.95, "isotope": "87Sr", "quadrupole_coupling_size_MHz": 4.96, "highest_NQR_line_MHz": 0.762}, "Sc": {"Vzz_1e21_V_per_m2": 1.48, "asymmetry": 0.43, "Vzz_axis": "at 28° to its shortest bond (to Se)", "isotope": "45Sc", "quadrupole_coupling_size_MHz": 7.88, "highest_NQR_line_MHz": 1.66}, "Te": {"Vzz_1e21_V_per_m2": 9.58, "asymmetry": 0.53}, "Se": {"Vzz_1e21_V_per_m2": -3.04, "asymmetry": 0.39}}}, "ground_state": {"method": "r²SCAN+rVV10", "program": "dft", "energy_above_hull_meV_per_atom": 67, "magnetic_order": "none"}, "notes_on_the_results": {"notes": ["Where the asymmetry is near 1, Vzz's sign and axis say little."]}, "run_times": {"this_property": ["r²SCAN+rVV10 single point with electric field gradients (12 atoms, 144 k-points): 29 s on 4 vCPUs (AMD EPYC)."]}}